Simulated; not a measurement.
{"material": "Ir(111) on Sn-ended CaSnO₃(010) (orthorhombic perovskite structure)", "family": "metal films on oxides and halides", "design": {"metal": "Ir(111)", "substrate": "CaSnO3(010):Sn"}, "interface": "Ir(111) on Sn-ended CaSnO₃(010) (orthorhombic perovskite structure)", "metal_structure": "fcc", "model": "A clean film on a clean face, at 0 K. It is strained to a common cell with at least six of its atoms to a layer, and never to a smaller one or a multiple of that, even where the two lattices match, so it usually meets the face at many different sites. The work of adhesion is the work to part them, or twice the metal's surface energy if that is less. The contact angle follows from it by the Young–Dupré equation.", "method": "r²SCAN+rVV10 with PAW at 450 eV, in the DFT code. The learned potential PET-MAD searched for the face's reconstruction and the film's placing, and DFT relaxed the lowest that it found, with the ceramic's lower half held and the film's outer layers rigid. There is no dipole correction. Each material's crystal and surface energy, and an insulator's band edges, were calculated once beforehand, and aren't among this design's timed runs.", "check_against_measurements": {"summary": "The work of adhesion was compared with published wetting, mostly read at second hand (Harding 1970, Ogino 1973, Li 1992, Gladkikh 2015, and others). Nearly all is of liquid drops, whose works were divided by 0.78, the median ratio of the liquids' measured tensions to the calculated surface energies. On 46 pairs, changes were 0.73 J/m² off, against 0.84 for predicting none, but changes of substrate alone were no better than predicting none, and Fe, Co and Ni on silica came out about 1 J/m² too low. So the least change is supported only for a change of metal. A single contact angle, fitted to all pairs, does better, at 0.60. Pairs that reacted in the laboratory were left out, though some are allowed here, such as Ti on MgO. The angle was not scored, and the height and the barrier are unchecked. Three pairs that were found later, on Y₂O₃ and BaTiO₃, were missed by 0.4 to 0.6 J/m², and leave those figures nearly as they are. Only 16 of the listed crystals were compared, so the rest are unchecked, as are films of Sb, Bi and compounds.", "properties": {"work of adhesion": {"bar": "missed, with an error in a change of 0.73 J/m² where at most 0.45 was allowed, and 73% of signs right where 80% were needed", "least_change_taken_as_resolved": "0.8 J/m²"}}, "failed": {"a work of adhesion's change between two substrates": "an error in a change of 0.68 J/m², against a bar of 0.45 and 0.60 for predicting no change"}}, "warnings": ["This face's ending names its highest atoms, or an ionic crystal's highest cation, which needn't make up its whole outer plane."], "work_of_adhesion_J_per_m2": 2.24, "work_to_part_J_per_m2": 2.24, "work_to_part_before_sides_relax_J_per_m2": 3.05, "work_to_part_by_PET_MAD_J_per_m2": 1.66, "given_back_as_sides_relax_J_per_m2": {"film": 0.09, "ceramic": 0.72}, "contact_angle_degrees": 103, "metal_surface_energy_J_per_m2": 2.91, "ceramic_surface_energy_mean_of_both_faces_J_per_m2": 1.57, "first_layer_above_highest_ceramic_atom_angstrom": 2.02, "first_layer_to_nearest_ceramic_atom": {"Ir–Ca": {"least_angstrom": 4.5, "mean_angstrom": 4.77, "film_atoms": 14, "film_atoms_near_the_least": 7, "near_means_within_angstrom": 0.35}, "Ir–O": {"least_angstrom": 2.05, "mean_angstrom": 2.7, "film_atoms": 14, "film_atoms_near_the_least": 6, "near_means_within_angstrom": 0.35}, "Ir–Sn": {"least_angstrom": 2.59, "mean_angstrom": 2.99, "film_atoms": 14, "film_atoms_near_the_least": 6, "near_means_within_angstrom": 0.35}}, "in_the_top_angstrom_of_a_cell_of_the_bare_face": "4 O and 2 Sn", "area_angstrom2": 93.5, "film_principal_strains": [0.0684, -0.0179], "angle_as_laid_between_film_shortest_in_plane_bond_and_face_shortest_repeat_degrees": 0.0, "k_mesh": [5, 2, 1], "electron_barrier_with_HSE06_edges_eV": 1.85, "ceramic_HSE06_gap_on_its_mesh_eV": 4.28, "barrier_range_over_the_middle_atoms_eV": 0.34, "barrier_definition": "The bulk's HSE06 conduction edge, lined up on the electrostatic potential at the slab's middle atoms, less the slab's r²SCAN+rVV10 Fermi level. The range is the span of those atoms' line-ups. That span is between single sites of a thin, relaxed slab, and isn't the mean's error. In 173 test designs the innermost atoms alone moved the mean by at most about 0.25 eV.", "bulk_HSE06_and_r2SCAN_edges_seconds_on_16_CPUs": 194, "crystals": ["CaSnO₃ is indexed in Pnma, with a = 5.670 Å, b = 7.870 Å, c = 5.498 Å, as DFT relaxed it. It started from the Crystallography Open Database's entry 9015404, which PET-MAD relaxed first."], "structure_relaxed_by_PET_MAD": {"cell_angstrom": [[5.498, 0.0, 0.0], [0.0, 17.011, 0.0], [0.0, 0.0, 33.859]], "elements": ["Ca", "Ca", "Ca", "Ca", "Ca", "Ca", "O", "O", "O", "O", "O", "O", "O", "O", "O", "O", "O", "O", "Sn", "Sn", "Sn", "Sn", "Sn", "Sn", "O", "O", "O", "O", "O", "O", "Ca", "Ca", "Ca", "Ca", "Ca", "Ca", "O", "O", "O", "O", "O", "O", "O", "O", "O", "O", "O", "O", "Sn", "Sn", "Sn", "Sn", "Sn", "Sn", "O", "O", "O", "O", "O", "O", "Ca", "Ca", "Ca", "Ca", "Ca", "Ca", "O", "O", "O", "O", "O", "O", "O", "O", "O", "O", "O", "O", "Sn", "Sn", "Sn", "Sn", "Sn", "Sn", "O", "O", "O", "O", "O", "O", "Ca", "Ca", "Ca", "Ca", "Ca", "Ca", "O", "O", "O", "O", "O", "O", "O", "O", "O", "O", "O", "O", "Sn", "Sn", "Sn", "Sn", "Sn", "Sn", "O", "O", "O", "O", "O", "O", "Ir", "Ir", "Ir", "Ir", "Ir", "Ir", "Ir", "Ir", "Ir", "Ir", "Ir", "Ir", "Ir", "Ir", "Ir", "Ir", "Ir", "Ir", "Ir", "Ir", "Ir", "Ir", "Ir", "Ir", "Ir", "Ir", "Ir", "Ir", "Ir", "Ir", "Ir", "Ir", "Ir", "Ir", "Ir", "Ir", "Ir", "Ir", "Ir", "Ir", "Ir", "Ir", "Ir", "Ir", "Ir", "Ir", "Ir", "Ir", "Ir", "Ir", "Ir", "Ir", "Ir", "Ir", "Ir", "Ir"], "positions_angstrom": [[2.871, 0.36, 5.681], [2.871, 6.03, 5.681], [2.871, 11.7, 5.681], [5.37, 3.195, 5.681], [5.37, 8.865, 5.681], [5.37, 14.535, 5.681], [3.223, 2.606, 5.5], [3.223, 8.276, 5.5], [3.223, 13.946, 5.5], [5.018, 5.441, 5.5], [5.018, 11.111, 5.5], [5.018, 16.782, 5.5], [1.713, 4.588, 7.066], [1.713, 10.258, 7.066], [1.713, 15.929, 7.066], [1.03, 1.754, 7.066], [1.03, 7.424, 7.066], [1.03, 13.094, 7.066], [2.73, 2.85, 7.451], [2.73, 8.521, 7.451], [2.73, 14.191, 7.451], [0.014, 0.015, 7.451], [0.014, 5.686, 7.451], [0.014, 11.356, 7.451], [3.796, 1.109, 7.883], [3.796, 6.779, 7.883], [3.796, 12.45, 7.883], [4.446, 3.944, 7.883], [4.446, 9.614, 7.883], [4.446, 15.285, 7.883], [2.822, 5.36, 9.44], [2.822, 11.03, 9.44], [2.822, 16.701, 9.44], [5.422, 2.525, 9.439], [5.422, 8.195, 9.439], [5.422, 13.866, 9.439], [2.181, 3.057, 9.436], [2.181, 8.728, 9.436], [2.181, 14.398, 9.436], [0.565, 0.222, 9.436], [0.565, 5.892, 9.436], [0.565, 11.563, 9.436], [4.416, 3.97, 10.986], [4.416, 9.64, 10.986], [4.416, 15.31, 10.986], [3.829, 1.135, 10.986], [3.829, 6.805, 10.986], [3.829, 12.475, 10.986], [0.001, 17.01, 11.4], [0.001, 5.67, 11.4], [0.001, 11.34, 11.4], [2.747, 2.834, 11.4], [2.747, 8.505, 11.4], [2.747, 14.175, 11.4], [1.084, 1.697, 11.836], [1.084, 7.367, 11.836], [1.084, 13.038, 11.836], [1.665, 4.532, 11.836], [1.665, 10.203, 11.836], [1.665, 15.873, 11.836], [2.685, 0.295, 13.376], [2.676, 5.959, 13.401], [2.686, 11.652, 13.368], [0.068, 3.12, 13.401], [0.052, 8.808, 13.362], [0.074, 14.487, 13.38], [3.293, 2.62, 13.405], [3.298, 8.28, 13.37], [3.311, 13.987, 13.372], [4.946, 5.431, 13.389], [4.937, 11.135, 13.364], [4.954, 16.834, 13.398], [1.674, 4.538, 15.026], [1.665, 10.212, 14.909], [1.68, 15.884, 14.94], [1.083, 1.717, 15.017], [1.045, 7.378, 14.932], [1.083, 13.054, 14.944], [2.761, 2.829, 15.402], [2.718, 8.501, 15.34], [2.756, 14.185, 15.353], [5.519, -0.007, 15.391], [5.475, 5.675, 15.376], [5.505, 11.338, 15.332], [3.856, 1.142, 15.846], [3.776, 6.783, 15.718], [3.84, 12.477, 15.699], [4.427, 3.953, 15.79], [4.396, 9.642, 15.696], [4.43, 15.311, 15.75], [2.756, 5.381, 17.31], [2.83, 11.046, 17.22], [2.88, 16.695, 17.4], [5.452, 2.508, 17.341], [5.384, 8.254, 17.247], [5.464, 13.848, 17.246], [2.182, 3.043, 17.476], [2.107, 8.774, 17.326], [2.195, 14.365, 17.352], [0.626, 0.16, 17.399], [0.542, 5.962, 17.367], [0.606, 11.537, 17.327], [4.409, 4.08, 18.739], [4.304, 9.745, 18.614], [4.404, 15.306, 18.694], [4.036, 1.189, 18.873], [3.796, 6.959, 18.602], [3.954, 12.517, 18.597], [0.038, 16.837, 19.353], [-0.17, 5.822, 19.298], [-0.052, 11.278, 19.259], [2.916, 2.806, 19.369], [2.74, 8.56, 19.261], [2.861, 14.03, 19.278], [1.234, 1.509, 19.812], [0.773, 7.857, 19.716], [0.987, 13.136, 19.72], [1.703, 5.172, 19.821], [1.859, 10.494, 19.718], [1.925, 15.843, 19.724], [5.569, 20.461, 21.901], [8.364, 20.384, 21.913], [7.202, 22.745, 21.797], [5.987, 25.233, 21.738], [9.957, 22.881, 21.842], [8.77, 25.292, 21.844], [7.541, 27.705, 21.762], [6.355, 30.186, 21.778], [10.305, 27.766, 21.815], [9.117, 30.213, 21.801], [7.848, 32.675, 21.76], [6.795, 18.146, 21.843], [10.598, 32.582, 21.82], [9.529, 17.992, 21.866], [5.419, 18.824, 24.015], [8.172, 18.812, 24.031], [7.018, 21.282, 24.033], [5.844, 23.702, 23.958], [9.766, 21.28, 24.034], [8.542, 23.68, 23.994], [7.391, 26.124, 23.95], [6.211, 28.558, 23.943], [10.172, 26.112, 23.978], [8.917, 28.519, 23.976], [7.774, 31.004, 23.944], [6.564, 33.43, 23.961], [10.539, 30.953, 24.0], [9.295, 33.357, 23.976], [5.252, 17.224, 26.145], [8.001, 17.224, 26.145], [6.823, 19.654, 26.145], [5.645, 22.084, 26.145], [9.572, 19.654, 26.145], [8.394, 22.084, 26.145], [7.216, 24.515, 26.145], [6.038, 26.945, 26.145], [9.965, 24.515, 26.145], [8.787, 26.945, 26.145], [7.609, 29.375, 26.145], [6.43, 31.805, 26.145], [10.357, 29.375, 26.145], [9.179, 31.805, 26.145], [5.514, 20.464, 28.359], [8.263, 20.464, 28.359], [7.085, 22.895, 28.359], [5.907, 25.325, 28.359], [9.834, 22.895, 28.359], [8.656, 25.325, 28.359], [7.478, 27.755, 28.359], [6.3, 30.185, 28.359], [10.226, 27.755, 28.359], [9.048, 30.185, 28.359], [7.87, 32.615, 28.359], [6.692, 18.034, 28.359], [10.619, 32.615, 28.359], [9.441, 18.034, 28.359]]}, "structure_relaxed_by_DFT": {"cell_angstrom": [[5.498, 0.0, 0.0], [0.0, 17.011, 0.0], [0.0, 0.0, 33.859]], "elements": ["Ca", "Ca", "Ca", "Ca", "Ca", "Ca", "O", "O", "O", "O", "O", "O", "O", "O", "O", "O", "O", "O", "Sn", "Sn", "Sn", "Sn", "Sn", "Sn", "O", "O", "O", "O", "O", "O", "Ca", "Ca", "Ca", "Ca", "Ca", "Ca", "O", "O", "O", "O", "O", "O", "O", "O", "O", "O", "O", "O", "Sn", "Sn", "Sn", "Sn", "Sn", "Sn", "O", "O", "O", "O", "O", "O", "Ca", "Ca", "Ca", "Ca", "Ca", "Ca", "O", "O", "O", "O", "O", "O", "O", "O", "O", "O", "O", "O", "Sn", "Sn", "Sn", "Sn", "Sn", "Sn", "O", "O", "O", "O", "O", "O", "Ca", "Ca", "Ca", "Ca", "Ca", "Ca", "O", "O", "O", "O", "O", "O", "O", "O", "O", "O", "O", "O", "Sn", "Sn", "Sn", "Sn", "Sn", "Sn", "O", "O", "O", "O", "O", "O", "Ir", "Ir", "Ir", "Ir", "Ir", "Ir", "Ir", "Ir", "Ir", "Ir", "Ir", "Ir", "Ir", "Ir", "Ir", "Ir", "Ir", "Ir", "Ir", "Ir", "Ir", "Ir", "Ir", "Ir", "Ir", "Ir", "Ir", "Ir", "Ir", "Ir", "Ir", "Ir", "Ir", "Ir", "Ir", "Ir", "Ir", "Ir", "Ir", "Ir", "Ir", "Ir", "Ir", "Ir", "Ir", "Ir", "Ir", "Ir", "Ir", "Ir", "Ir", "Ir", "Ir", "Ir", "Ir", "Ir"], "positions_angstrom": [[2.871, 0.36, 5.681], [2.871, 6.03, 5.681], [2.871, 11.7, 5.681], [5.37, 3.195, 5.681], [5.37, 8.865, 5.681], [5.37, 14.535, 5.681], [3.223, 2.606, 5.5], [3.223, 8.276, 5.5], [3.223, 13.946, 5.5], [5.018, 5.441, 5.5], [5.018, 11.111, 5.5], [5.018, 16.782, 5.5], [1.713, 4.588, 7.066], [1.713, 10.258, 7.066], [1.713, 15.929, 7.066], [1.03, 1.754, 7.066], [1.03, 7.424, 7.066], [1.03, 13.094, 7.066], [2.73, 2.85, 7.451], [2.73, 8.521, 7.451], [2.73, 14.191, 7.451], [0.014, 0.015, 7.451], [0.014, 5.686, 7.451], [0.014, 11.356, 7.451], [3.796, 1.109, 7.883], [3.796, 6.779, 7.883], [3.796, 12.45, 7.883], [4.446, 3.944, 7.883], [4.446, 9.614, 7.883], [4.446, 15.285, 7.883], [2.822, 5.36, 9.44], [2.822, 11.03, 9.44], [2.822, 16.701, 9.44], [5.422, 2.525, 9.439], [5.422, 8.195, 9.439], [5.422, 13.866, 9.439], [2.181, 3.057, 9.436], [2.181, 8.728, 9.436], [2.181, 14.398, 9.436], [0.565, 0.222, 9.436], [0.565, 5.892, 9.436], [0.565, 11.563, 9.436], [4.416, 3.97, 10.986], [4.416, 9.64, 10.986], [4.416, 15.31, 10.986], [3.829, 1.135, 10.986], [3.829, 6.805, 10.986], [3.829, 12.475, 10.986], [0.001, 17.01, 11.4], [0.001, 5.67, 11.4], [0.001, 11.34, 11.4], [2.747, 2.834, 11.4], [2.747, 8.505, 11.4], [2.747, 14.175, 11.4], [1.084, 1.697, 11.836], [1.084, 7.367, 11.836], [1.084, 13.038, 11.836], [1.665, 4.532, 11.836], [1.665, 10.203, 11.836], [1.665, 15.873, 11.836], [2.683, 0.3, 13.358], [2.675, 5.973, 13.381], [2.686, 11.66, 13.353], [0.071, 3.131, 13.381], [0.055, 8.82, 13.348], [0.076, 14.492, 13.363], [3.3, 2.61, 13.396], [3.304, 8.281, 13.36], [3.315, 13.988, 13.367], [4.939, 5.429, 13.377], [4.934, 11.14, 13.356], [4.947, 16.826, 13.392], [1.672, 4.539, 14.99], [1.666, 10.219, 14.887], [1.68, 15.894, 14.928], [1.079, 1.723, 14.993], [1.051, 7.382, 14.905], [1.084, 13.065, 14.927], [2.758, 2.834, 15.379], [2.722, 8.509, 15.318], [2.758, 14.194, 15.337], [5.516, 0.002, 15.371], [5.479, 5.68, 15.347], [5.508, 11.347, 15.314], [3.858, 1.155, 15.841], [3.784, 6.792, 15.688], [3.844, 12.49, 15.689], [4.417, 3.964, 15.771], [4.398, 9.652, 15.672], [4.422, 15.328, 15.754], [2.77, 5.388, 17.264], [2.836, 11.048, 17.199], [2.878, 16.7, 17.374], [5.438, 2.518, 17.314], [5.394, 8.253, 17.206], [5.462, 13.854, 17.232], [2.169, 3.057, 17.431], [2.113, 8.777, 17.287], [2.194, 14.383, 17.325], [0.624, 0.181, 17.366], [0.557, 5.966, 17.319], [0.614, 11.551, 17.291], [4.402, 4.09, 18.694], [4.318, 9.744, 18.56], [4.412, 15.322, 18.699], [3.992, 1.198, 18.872], [3.808, 6.959, 18.551], [3.961, 12.526, 18.572], [0.035, 16.876, 19.313], [-0.158, 5.824, 19.254], [-0.047, 11.27, 19.229], [2.881, 2.861, 19.335], [2.765, 8.558, 19.234], [2.859, 14.036, 19.25], [1.185, 1.572, 19.751], [0.794, 7.835, 19.671], [0.997, 13.126, 19.679], [1.702, 5.093, 19.744], [1.872, 10.482, 19.662], [1.896, 15.849, 19.696], [5.605, 20.48, 21.833], [8.406, 20.345, 21.885], [7.214, 22.71, 21.732], [5.989, 25.205, 21.68], [9.961, 22.895, 21.795], [8.805, 25.283, 21.817], [7.55, 27.669, 21.705], [6.345, 30.14, 21.724], [10.309, 27.751, 21.777], [9.124, 30.176, 21.764], [7.852, 32.653, 21.714], [6.782, 18.138, 21.778], [10.58, 32.517, 21.777], [9.493, 17.924, 21.792], [5.396, 18.816, 23.929], [8.147, 18.772, 23.967], [7.009, 21.265, 23.957], [5.843, 23.696, 23.904], [9.801, 21.299, 23.955], [8.512, 23.658, 23.918], [7.392, 26.11, 23.883], [6.209, 28.539, 23.888], [10.2, 26.135, 23.913], [8.9, 28.509, 23.908], [7.773, 30.991, 23.882], [6.555, 33.409, 23.893], [10.555, 30.953, 23.937], [9.295, 33.354, 23.906], [5.248, 17.209, 26.074], [7.996, 17.209, 26.074], [6.818, 19.639, 26.074], [5.64, 22.069, 26.074], [9.567, 19.639, 26.074], [8.389, 22.069, 26.074], [7.211, 24.499, 26.074], [6.033, 26.929, 26.074], [9.96, 24.499, 26.074], [8.782, 26.929, 26.074], [7.604, 29.359, 26.074], [6.426, 31.789, 26.074], [10.352, 29.359, 26.074], [9.174, 31.789, 26.074], [5.509, 20.449, 28.287], [8.258, 20.449, 28.287], [7.08, 22.879, 28.287], [5.902, 25.309, 28.287], [9.829, 22.879, 28.287], [8.651, 25.309, 28.287], [7.473, 27.739, 28.287], [6.295, 30.169, 28.287], [10.222, 27.739, 28.287], [9.044, 30.169, 28.287], [7.866, 32.6, 28.287], [6.688, 18.019, 28.287], [10.614, 32.6, 28.287], [9.436, 18.019, 28.287]]}, "run_times": ["search of a film's placings with PET-MAD (176 atoms): 120 s on 16 vCPUs (AMD EPYC).", "r²SCAN+rVV10 relaxation of a slab, 5 runs (56 to 176 atoms): 61 to 1,557 s each on 16 vCPUs (AMD EPYC).", "r²SCAN+rVV10 levels of a slab (176 atoms): 261 s on 16 vCPUs (AMD EPYC)."]}